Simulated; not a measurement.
{"series": "Loss of an alkene from NHtBu in MH2(NHtBu), in the gas", "what_changes": "the central atom, M", "about": "These values are gathered from the members' own records, and the series may have further members that aren't given here. A pair of members is compared in the methods that have both. The methods disagree on it if two put it in opposite orders, each by more than any stated margin, and it's otherwise too close to tell if one is within that margin. Signs are counted likewise. A percentage is null where the mean size is within the margin. Agreement between methods doesn't show that they're right.", "quantities": [{"quantity": "the reaction's enthalpy at 298 K, in kJ/mol", "methods_and_checks": ["Single points, in Gaussian bases, on PBE0-D3(BJ) structures, with shared vibrational and spin–orbit terms. CCSD(T) is in a triple-zeta basis, with MP2's correction to quadruple zeta. A member may never have been made. The check that follows covers only the members that are marked as within it. On 16 measured enthalpies of reductive elimination (of H2, CH4, SiH4 or a halogen, mostly from groups 13 and 14), ωB97M-V is off by a mean of 11 kJ/mol (3.7%), and passes the marks that were set beforehand."], "members": [{"member": "BH2(NHtBu)", "ωB97M-V": 67.2, "PBE0-D3(BJ)": 73.3, "r²SCAN-D4": 67.0, "ωB97M(2)": 70.5, "CCSD(T)": 67.8}, {"member": "AlH2(NHtBu)", "ωB97M-V": 58.2, "PBE0-D3(BJ)": 65.2, "r²SCAN-D4": 58.6, "ωB97M(2)": 61.3, "CCSD(T)": 58.2}, {"member": "GaH2(NHtBu)", "ωB97M-V": 60.5, "PBE0-D3(BJ)": 67.1, "r²SCAN-D4": 61.4, "ωB97M(2)": 64.9, "CCSD(T)": 63.0}, {"member": "InH2(NHtBu)", "ωB97M-V": 60.4, "PBE0-D3(BJ)": 67.1, "r²SCAN-D4": 61.6, "ωB97M(2)": 65.4, "CCSD(T)": 63.7}, {"member": "PH2(NHtBu)", "ωB97M-V": 70.7, "PBE0-D3(BJ)": 77.4, "r²SCAN-D4": 70.9, "ωB97M(2)": 74.4, "CCSD(T)": 71.5}, {"member": "AsH2(NHtBu)", "ωB97M-V": 67.3, "PBE0-D3(BJ)": 73.8, "r²SCAN-D4": 66.8, "ωB97M(2)": 71.5, "CCSD(T)": 69.2}, {"member": "SbH2(NHtBu)", "ωB97M-V": 64.8, "PBE0-D3(BJ)": 71.1, "r²SCAN-D4": 63.4, "ωB97M(2)": 69.1, "CCSD(T)": 67.0}, {"member": "BiH2(NHtBu)", "ωB97M-V": 63.5, "PBE0-D3(BJ)": 69.7, "r²SCAN-D4": 62.0, "ωB97M(2)": 68.4, "CCSD(T)": 66.1}], "agreement": {"margin": 4.0, "all methods": {"on_each_member's_sign": {"agree": 8, "disagree": 0}, "on_each_pair's_order": {"agree": 12, "disagree": 0, "too_close_to_tell": 16}}, "PBE0-D3(BJ) against ωB97M-V": {"on_each_member's_sign": {"agree": 8, "disagree": 0}, "on_each_pair's_order": {"agree": 13, "disagree": 0, "too_close_to_tell": 15}, "mean_difference": 6.51, "mean_absolute_difference_as_percent_of_the_mean_size": 10.2, "mean_absolute_difference_in_changes_between_members_as_percent_of_their_mean_size": 7.0}, "r²SCAN-D4 against ωB97M-V": {"on_each_member's_sign": {"agree": 8, "disagree": 0}, "on_each_pair's_order": {"agree": 12, "disagree": 0, "too_close_to_tell": 16}, "mean_difference": -0.112, "mean_absolute_difference_as_percent_of_the_mean_size": 1.2, "mean_absolute_difference_in_changes_between_members_as_percent_of_their_mean_size": 23.4}, "ωB97M(2) against ωB97M-V": {"on_each_member's_sign": {"agree": 8, "disagree": 0}, "on_each_pair's_order": {"agree": 14, "disagree": 0, "too_close_to_tell": 14}, "mean_difference": 4.11, "mean_absolute_difference_as_percent_of_the_mean_size": 6.4, "mean_absolute_difference_in_changes_between_members_as_percent_of_their_mean_size": 16.4}, "CCSD(T) against ωB97M-V": {"on_each_member's_sign": {"agree": 8, "disagree": 0}, "on_each_pair's_order": {"agree": 13, "disagree": 0, "too_close_to_tell": 15}, "mean_difference": 1.74, "mean_absolute_difference_as_percent_of_the_mean_size": 2.7, "mean_absolute_difference_in_changes_between_members_as_percent_of_their_mean_size": 26.8}}}, {"quantity": "the saddle point's enthalpy over the separate reactants at 298 K, in kJ/mol", "methods_and_checks": ["Single points, in Gaussian bases, on PBE0-D3(BJ) structures, with shared vibrational and spin–orbit terms. CCSD(T) is in a triple-zeta basis, with MP2's correction to quadruple zeta. A member may never have been made. The check that follows covers only the members that are marked as within it. A check on 9 measured activation energies (of β-hydride elimination from alkyls of B, Al and Ga, and of the decay of SiH4, Si2H6 and GeH4) missed its marks, as only 5 gave a saddle in PBE0. With ωB97M-V added for such saddles, 9 of the same cases give one, and ωB97M-V is off by a mean of 10 kJ/mol (6.3%), and most on Si2H6, whose saddle lies under its products. Its changes between like molecules are 83% off, and too few are clear for a verdict."], "members": [{"member": "BH2(NHtBu)", "ωB97M-V": 333.2, "PBE0-D3(BJ)": 323.8, "r²SCAN-D4": 306.9, "ωB97M(2)": 340.8, "CCSD(T)": 344.0}, {"member": "AlH2(NHtBu)", "ωB97M-V": 309.6, "PBE0-D3(BJ)": 298.0, "r²SCAN-D4": 296.1, "ωB97M(2)": 315.6, "CCSD(T)": 315.0}, {"member": "GaH2(NHtBu)", "ωB97M-V": 307.4, "PBE0-D3(BJ)": 293.9, "r²SCAN-D4": 288.6, "ωB97M(2)": 312.7, "CCSD(T)": 310.7}, {"member": "InH2(NHtBu)", "ωB97M-V": 286.1, "PBE0-D3(BJ)": 267.6, "r²SCAN-D4": 259.9, "ωB97M(2)": 289.5, "CCSD(T)": 284.2}, {"member": "PH2(NHtBu)", "ωB97M-V": 296.2, "PBE0-D3(BJ)": 280.1, "r²SCAN-D4": 259.9, "ωB97M(2)": 298.8, "CCSD(T)": 296.9}, {"member": "AsH2(NHtBu)", "ωB97M-V": 284.4, "PBE0-D3(BJ)": 266.3, "r²SCAN-D4": 253.0, "ωB97M(2)": 285.1, "CCSD(T)": 279.8}, {"member": "SbH2(NHtBu)", "ωB97M-V": 280.2, "PBE0-D3(BJ)": 259.5, "r²SCAN-D4": 247.9, "ωB97M(2)": 280.5, "CCSD(T)": 274.2}, {"member": "BiH2(NHtBu)", "ωB97M-V": 262.0, "PBE0-D3(BJ)": 234.7, "r²SCAN-D4": 221.3, "ωB97M(2)": 259.3, "CCSD(T)": 249.4}], "agreement": {"margin": 4.0, "all methods": {"on_each_member's_sign": {"agree": 8, "disagree": 0}, "on_each_pair's_order": {"agree": 25, "disagree": 0, "too_close_to_tell": 3}}, "PBE0-D3(BJ) against ωB97M-V": {"on_each_member's_sign": {"agree": 8, "disagree": 0}, "on_each_pair's_order": {"agree": 26, "disagree": 0, "too_close_to_tell": 2}, "mean_difference": -16.9, "mean_absolute_difference_as_percent_of_the_mean_size": 5.7, "mean_absolute_difference_in_changes_between_members_as_percent_of_their_mean_size": 25.9}, "r²SCAN-D4 against ωB97M-V": {"on_each_member's_sign": {"agree": 8, "disagree": 0}, "on_each_pair's_order": {"agree": 25, "disagree": 0, "too_close_to_tell": 3}, "mean_difference": -28.2, "mean_absolute_difference_as_percent_of_the_mean_size": 9.6, "mean_absolute_difference_in_changes_between_members_as_percent_of_their_mean_size": 41.6}, "ωB97M(2) against ωB97M-V": {"on_each_member's_sign": {"agree": 8, "disagree": 0}, "on_each_pair's_order": {"agree": 26, "disagree": 0, "too_close_to_tell": 2}, "mean_difference": 2.9, "mean_absolute_difference_as_percent_of_the_mean_size": 1.2, "mean_absolute_difference_in_changes_between_members_as_percent_of_their_mean_size": 15.9}, "CCSD(T) against ωB97M-V": {"on_each_member's_sign": {"agree": 8, "disagree": 0}, "on_each_pair's_order": {"agree": 26, "disagree": 0, "too_close_to_tell": 2}, "mean_difference": -0.613, "mean_absolute_difference_as_percent_of_the_mean_size": 1.9, "mean_absolute_difference_in_changes_between_members_as_percent_of_their_mean_size": 34.1}}}]}